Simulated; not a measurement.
{"formula": "Sc6Co16Si7", "space_group": "Fm-3m", "property": "magnetocrystalline anisotropy and orbital moments", "method": {"name": "r²SCAN with spin–orbit coupling, by second variation with a local stand-in for r²SCAN's exchange–correlation kernel in the spins' response", "program": "dft", "known_error": "We haven't tested its orbital moments against measurements."}, "notes": ["Orbital moments are means over a site's atoms, within atomic spheres, in second variation, and positive where parallel to the atom's spin.", "The finest k-mesh has 125 points, with 199 empty bands and a smearing of 0.1 eV.", "The remaining notes are on the crystal's structure and ground state.", "r²SCAN can give a metal moments that are too large, or that the real one lacks, and can choose the wrong order."], "values": {"anisotropy_constant_MJ_per_m3": null, "orbital_moments_μB": {"spins along a": {"Co1": 0.031, "Co2": 0.039}}}, "structure": {"cell": {"a": 11.363}, "sites": [["Sc", "24e", 0.2838, 0, 0], ["Co", "32f", 0.1205, 0.1205, 0.1205], ["Co", "32f", 0.3266, 0.3266, 0.3266], ["Si", "4a", 0, 0, 0], ["Si", "24d", 0, 0.25, 0.25]], "relaxed_in": "r²SCAN", "starting_structure": "a calculated one from the Materials Project"}, "ground_state": {"method": "r²SCAN", "program": "dft", "energy_above_hull_meV_per_atom": 0, "magnetic_order": "antiferromagnetic"}, "notes_on_the_results": {"notes": ["In the calculated order, spins are parallel out to 2.49 Å, and opposed in all of the Co1–Co1 pairs at 2.74 Å and in none at 3.87 Å. An element's sites are numbered as they come in the structure. The real crystal's pattern can be another.", "Spin–orbit coupling is added to the collinear state by second variation. In r²SCAN the spin moments within atomic spheres are Co1 ±0.74, Co2 ±1.24 μB.", "The crystal and its order are cubic, so to second order in the coupling no direction is favoured. The fourth-order constant that is left isn't calculated. In a metal it is usually some hundredths of a MJ/m³, but can be much more where an atom has a large orbital moment."]}, "run_times": {"this_property": ["r²SCAN single point with force-theorem magnetic anisotropy (29 atoms, 5×5×5 k-mesh, spin-polarised): 2.9 min on 16 vCPUs (AMD EPYC)."]}}